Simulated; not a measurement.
{"formula": "NaPu5Cl12", "space_group": "C2/m", "property": "relaxed structure and formation energy", "method": {"name": "r²SCAN+rVV10", "program": "dft", "known_error": "On compounds of Pa to Cm in our tests, with or without rVV10, it missed over 50 measured formation enthalpies by 0.07 to 0.08 eV per atom and 147 volumes by 2.2% on average."}, "notes": ["A learned potential took the relaxation's first steps, and DFT finished it. No distortion of lower symmetry was looked for, except any that an order of spins or orbitals brings, so the crystal may be unstable against one.", "The values with spin–orbit coupling rest on a further run, with no atom moved and the spins started along c. All the others leave it out. With Pa to Cm we haven't tested the coupling's effect on the formation energy against measurement, and it can differ much between functionals and between programs.", "The hull is built from a list of measured and predicted phases of these elements, in the same method. Most of those were relaxed by a learned potential and then loosely by DFT, which in a few left the potential's cell as it was.", "In our tests the cohesive energies of Th to Cm missed by up to 1 eV per atom.", "The density takes Pu's mass number as 244.", "The states at the Fermi level are averaged over about 0.1 eV.", "A label such as Pu1 counts that element's sites, in the structure's order.", "The formation energy is relative to bcc Na, distorted δ-Pu (not its usual form, antiferromagnetic in r²SCAN+rVV10, unlike the real metal) and Cl₂ molecules.", "Our list of phases has no other structure of this formula, so none was compared.", "A partly filled 5f shell has several states in r²SCAN, and a calculation can end in one that is up to 0.1 eV per atom above the lowest, with another gap and another ranking of the magnetic orders. In our tests, r²SCAN's volumes for metals with moments on plutonium ran from 6% too small to 10% too large. In our tests, r²SCAN put plutonium's dihalides, Pu₂Cl₅ and Pu₂Br₅ 50 to 150 meV per atom below mixtures of the metal and the trihalide. That is doubtful, since a study of the phase diagram of Pu and PuCl₃ found no lower chloride (Los Alamos report LADC-5728).", "The moments on plutonium are the spins alone, without the orbital moment, which opposes the spin and is usually as large or larger. The real moments on plutonium, and their order, may be quite different, and in many such metals they vanish. With five 5f electrons plutonium's real moment is about 1 μB at most, and with six it is zero, so a larger spin here doesn't mean a larger real moment.", "Plutonium has no stable isotope, so this crystal is radioactive.", "DFT can miss strong correlation in the 5f bands of plutonium, so the real states at the Fermi level may be quite different.", "Without a U, r²SCAN+rVV10 can turn an insulating oxide or halide with moments into a metal.", "r²SCAN+rVV10 can give a metal moments that are too large, or that the real one lacks, and can choose the wrong order."], "caution": "Some of these results are doubtful; see the notes after them.", "values": {"formation_energy_eV_per_atom": -2.318, "energy_above_hull_meV_per_atom": 75, "cohesive_energy_eV_per_atom": 4.28, "band_gap_eV": 0.0, "states_at_fermi_level_per_eV_per_atom": 0.71, "unenhanced_sommerfeld_coefficient_mJ_per_K2_per_mol_of_atoms": 1.67, "density_g_per_cm3": 5.9, "volume_Å3_per_atom": 26.07, "magnetic_order": "ferromagnetic", "kind_of_order_is_decided_in_this_method": true, "net_moment_μB_per_formula_unit": 29.0, "formation_energy_with_spin_orbit_eV_per_atom": -2.237, "band_gap_with_spin_orbit_eV": 0.0, "states_at_fermi_level_with_spin_orbit_per_eV_per_atom": 0.62, "dimensions_of_bonding": 3, "is_polar": false, "nearest_neighbours_Å": {"Pu–Cl": 2.88, "Na–Cl": 2.91}, "neighbours": {"Na": "6 Cl (4 at 2.91 and 2 at 2.93 Å)", "Pu1 and Pu3": "8 Cl at 2.88 to 3.04 Å [PuCl₈ cube]", "Pu2": "6 Cl (4 at 2.91 and 2 at 2.92 Å)", "Cl1 and Cl3": "3 Pu at 2.88 to 2.89 Å", "Cl2 and Cl4": "3 Pu at 2.91 to 3.04 Å and 1 Na at 2.91 to 2.93 Å"}, "lowest_mixture_of_other_formulas": [{"formula": "NaPu2Cl6", "space_group": "P-3", "share_of_atoms": 0.5, "formation_energy_eV_per_atom": -2.449, "structure_is_from": "our own calculations"}, {"formula": "Pu2Cl5", "space_group": "C2/c", "share_of_atoms": 0.467, "formation_energy_eV_per_atom": -2.505, "structure_is_from": "OQMD"}, {"formula": "Pu", "share_of_atoms": 0.033}], "energy_above_that_mixture_meV_per_atom": 75}, "structure": {"cell": {"a": 8.082, "b": 13.917, "c": 8.774, "beta": 108.01}, "sites": [["Na", "2a", 0, 0, 0], ["Pu", "2d", 0, 0.5, 0.5], ["Pu", "4g", 0, 0.3331, 0], ["Pu", "4h", 0, 0.1672, 0.5], ["Cl", "4i", 0.2085, 0, 0.6249], ["Cl", "4i", 0.3796, 0, 0.1354], ["Cl", "8j", 0.2089, 0.3335, 0.6256], ["Cl", "8j", 0.1216, 0.1667, 0.8647]], "relaxed_in": "r²SCAN+rVV10", "before_relaxation": {"source": "a calculated one from the Alexandria database", "space_group": "C2/m", "cell": {"a": 7.175, "b": 12.469, "c": 13.102, "beta": 90.23}, "sites": [["Na", "2a", 0, 0, 0], ["Pu", "2d", 0, 0.5, 0.5], ["Pu", "4g", 0, 0.3334, 0], ["Pu", "4h", 0, 0.1667, 0.5], ["Cl", "4i", 0.1671, 0, 0.6151], ["Cl", "4i", 0.3415, 0, 0.1124], ["Cl", "8j", 0.1671, 0.3334, 0.615], ["Cl", "8j", 0.1691, 0.1703, 0.8875]]}}, "notes_on_the_results": {"notes": ["The crystal's relaxation moved far from the starting structure.", "Through its 6 Cl, Na shares edges with 6 Pu, and corners with 6 Pu. Through their 8 Cl, Pu1 and Pu3 each share edges with 6 Pu, and corners with 2 Na and 4 Pu. Through its 6 Cl, Pu2 shares edges with 3 Na and 3 Pu, and corners with 6 Pu (Pu–Cl–Pu 113°).", "The crystal's strongest bonds, judged by their lengths, formed layers before its relaxation, and now form a three-dimensional network. A bond that joins them, Pu–Cl, has shortened from 5.20 to 3.04 Å."]}, "run_times": {"relaxation_and_ground_state": ["The learned potential PET-OMat, first guess at the structure, which DFT may not use (18 atoms): 10 s on 4 vCPUs (AMD EPYC).", "r²SCAN+rVV10 single point, 38 runs (spin-polarised): from 29 s (18 atoms, 63 k-points, light settings) to 12 min (18 atoms, 48 k-points, light settings) on 16 vCPUs, summing to 1.7 h.", "r²SCAN+rVV10 relaxation, with its SCF unconverged (18 atoms, 75 k-points, spin-polarised, 12 steps): 32 min on 16 vCPUs (Intel Xeon).", "r²SCAN+rVV10 relaxation, unconverged (18 atoms, 75 k-points, spin-polarised, 30 steps): 2.2 h on 32 vCPUs (Intel Xeon).", "r²SCAN+rVV10 relaxation (18 atoms, 100 k-points, spin-polarised, 7 steps): 11 min on 16 vCPUs (Intel Xeon).", "r²SCAN+rVV10 single point with band energies, 3 runs (18 atoms, 192 k-points, spin-polarised): from 1.7 min (bands at 34 k-points) to 6.5 min (bands at 150 k-points) on 16 vCPUs, summing to 10 min.", "r²SCAN+rVV10 single point with density of states (18 atoms, 45 k-points, 360-point k-mesh for the density of states, spin-polarised): 52 s on 16 vCPUs (AMD EPYC).", "r²SCAN+rVV10+SOC single point with density of states (18 atoms, 45 k-points, 360-point k-mesh for the density of states): 6.8 min on 16 vCPUs (AMD EPYC).", "Together these used 115 vCPU-hours."]}}